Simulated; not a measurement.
{"formula": "LaFe2P2", "space_group": "I4/mmm", "property": "shifts of the vibrations at Γ with pressure", "method": {"name": "harmonic modes at Γ, from force constants by displacements in r²SCAN, in cells with 2% less and more volume, with the shape and atoms relaxed, in the same magnetic order", "program": "The DFT code, with our own scripts for the modes and their slopes", "known_error": "In our only test on a metal, Sb, the slope was nearly twice the measured one, while in 14 insulators without moments, half of 62 measured slopes, all under 10 cm⁻¹ per GPa, were met within 0.4."}, "notes": ["A Grüneisen parameter is −d ln ν/d ln V, and a slope is that times the frequency over the bulk modulus, both at zero pressure and 0 K.", "In our tests, two codes' Grüneisen parameters differed by up to 0.15 for lines above 170 cm⁻¹, and mostly by up to 0.4 for those from 90 to 150, and none under 90 was compared. For a line near 90 cm⁻¹ that pressure softens fast, they were −5.9 and −4.4.", "In our tests on 20 non-magnetic metals in r²SCAN, 1.5 times the k-points along each axis changed the highest line's Grüneisen parameter by 3% or less in 18, and by 10 and 14% in the other two.", "The magnetic order lowers the symmetry, and so splits some lines. Their means are given.", "The k-points can move a metal's low modes far: in our tests a denser mesh raised one by half in one metal, and made a large imaginary one real in another.", "The remaining notes are on the crystal's structure and ground state.", "r²SCAN puts the magnetic metals Cr, Fe and Co too low in energy beside many of their compounds, so one that has been made can seem unstable, most of all where that element is among its competing phases.", "In square sheets of Fe in tetrahedra, r²SCAN gives moments that are too large, and often a gap. Real crystals with such sheets are mostly metals, with smaller moments or, as in FeSe and LiFeAs, no magnetic order.", "r²SCAN can give a metal moments that are too large, or that the real one lacks, and can choose the wrong order."], "caution": "Some of these results are doubtful; see the notes after them.", "values": {"highest_mode_slope_cm-1_per_GPa": 5.7, "highest_mode_gruneisen_parameter": 1.52, "least_gruneisen_parameter_of_modes_from_50_cm-1": 0.66, "modes": [{"frequency_cm-1": 113, "symmetry": "Eu", "allowed_in": "infrared", "gruneisen_parameter": 2.6, "slope_cm-1_per_GPa": 3.1, "kinetic_energy_and_motion": "La 55%, Fe 33%"}, {"frequency_cm-1": 123, "symmetry": "A2u", "allowed_in": "infrared", "gruneisen_parameter": 3.1, "slope_cm-1_per_GPa": 4.0, "kinetic_energy_and_motion": "La 56%, Fe 28%, P 17%"}, {"frequency_cm-1": 173, "symmetry": "Eg", "allowed_in": "Raman", "gruneisen_parameter": 1.47, "slope_cm-1_per_GPa": 2.7, "kinetic_energy_and_motion": "Fe 60%, P 40%"}, {"frequency_cm-1": 227, "symmetry": "B1g", "allowed_in": "Raman", "gruneisen_parameter": 1.21, "slope_cm-1_per_GPa": 2.9, "kinetic_energy_and_motion": "Fe 100%"}, {"frequency_cm-1": 302, "symmetry": "A1g", "allowed_in": "Raman", "gruneisen_parameter": 0.66, "slope_cm-1_per_GPa": 2.1, "kinetic_energy_and_motion": "P 100%"}, {"frequency_cm-1": 324, "symmetry": "A2u", "allowed_in": "infrared", "gruneisen_parameter": 1.25, "slope_cm-1_per_GPa": 4.3, "kinetic_energy_and_motion": "P 63%, Fe 37%; stretches Fe–P"}, {"frequency_cm-1": 343, "symmetry": "Eu", "allowed_in": "infrared", "gruneisen_parameter": 1.42, "slope_cm-1_per_GPa": 5.2, "kinetic_energy_and_motion": "P 68%, Fe 31%; stretches Fe–P"}, {"frequency_cm-1": 352, "symmetry": "Eg", "allowed_in": "Raman", "gruneisen_parameter": 1.52, "slope_cm-1_per_GPa": 5.7, "kinetic_energy_and_motion": "P 60%, Fe 40%; stretches Fe–P"}], "bulk_modulus_GPa": 94, "percent_change_of_axes_for_1_percent_of_volume": {"a": 0.24, "c": 0.52}}, "structure": {"cell": {"a": 3.807, "c": 11.661}, "sites": [["La", "2a", 0, 0, 0], ["Fe", "4d", 0, 0.5, 0.25], ["P", "4e", 0, 0, 0.3578]], "relaxed_in": "r²SCAN", "starting_structure": "a calculated one from the Materials Project"}, "ground_state": {"method": "r²SCAN", "program": "dft", "energy_above_hull_meV_per_atom": 7, "magnetic_order": "antiferromagnetic"}, "notes_on_the_results": {"notes": ["In frozen waves, with the same functional and other k-points, the mode nearest to the one at 173 cm⁻¹ lies at 202, so that frequency is doubtful.", "If it's really a metal, free electrons largely hide the infrared lines.", "A separate calculation of its harmonic spectrum, by frozen waves, found no imaginary mode at its own wavevectors.", "The remaining notes are on the crystal's structure and ground state.", "In its magnetic order, a distortion strains the crystal by up to 1.5%, which is averaged out in the structure that is given."]}, "run_times": {"this_property": ["r²SCAN relaxation in a fixed cell, 8 runs (10 atoms, 640 k-points, spin-polarised): from 9 s (1 step) to 25 s (3 steps) on 16 vCPUs, summing to 2.2 min.", "r²SCAN finite-difference Γ-point phonons with their ground state, 3 runs (10 atoms, 640 k-points, spin-polarised): 16 to 18 min each on 16 vCPUs (Intel Xeon), summing to 52 min.", "Together these used 14 vCPU-hours."]}}